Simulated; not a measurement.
{"formula": "SrEu2UO6", "space_group": "P2_1/c", "property": "magnetic ground state among collinear orders", "method": {"name": "r²SCAN", "program": "dft", "known_error": "On compounds of Ce, Yb and the actinides in our tests, it told rightly whether a magnet has a net moment or is an antiferromagnet in 29 of 41, and gave moments to 30 of 43 that have no magnetic order. Its competing phases and elements may have used any of our builds. Put on one zero, their energies agreed within 0.13 meV per atom in nine of ten, but about one magnetic run in fifty ended in another state."}, "notes": ["The moments are spins alone, and a site's is that within a sphere whose radius is about 0.4 of its atom's shortest bond.", "A label such as O1 counts that element's sites, in the structure's order.", "The values with spin–orbit coupling rest on a further run, with no atom moved and the spins started along c. All the others leave it out. A small change in an actinide's spin doesn't show that the coupling matters little.", "The polarisation is averaged over about 0.1 eV.", "r²SCAN can make the volume of a compound of divalent Eu 5% too small. It also binds trivalent Eu too weakly, by about 0.6 eV for each Eu atom beyond its usual error, in our test against measurement.", "A partly filled 5f shell has several states in r²SCAN, and a calculation can end in one that is up to 0.1 eV per atom above the lowest, with another gap and another ranking of the magnetic orders.", "The moments on uranium are the spins alone, without the orbital moment, which opposes the spin and is usually as large or larger. The real moments on uranium, and their order, may be quite different, or they may vanish.", "r²SCAN can give a metal moments that are too large, or that the real one lacks, and can choose the wrong order."], "caution": "Some of these results are doubtful; see the notes after them.", "values": {"magnetic_order": "ferromagnetic", "kind_of_order_is_decided_in_this_method": false, "net_moment_μB_per_formula_unit": 14.0, "magnetisation_T": 1.03, "site_moments_μB": {"Eu": 6.36, "U": 0.82, "O1": -0.05, "O2": -0.05, "O3": -0.05}, "spin_polarisation_at_fermi_level_percent": 100, "whole_band_gap_of_the_insulating_spin_eV": 4.07, "with_spin_orbit": {"sizes_of_spin_moments_μB": {"Eu": 6.34, "U": 0.76}, "net_spin_moment_μB_per_formula_unit": 13.9}, "without_it_on_the_same_k_points": {"sizes_of_spin_moments_μB": {"Eu": 6.36, "U": 0.82}, "net_spin_moment_μB_per_formula_unit": 14.0}, "list_of_orders": [{"order": "parallel spins", "energy_meV_per_magnetic_atom": -12.9}, {"order": "spins opposed in all of the U–U pairs at 5.92 Å, none at 6.05 Å, all of the Eu–Eu pairs at 4.04 Å and all of the Eu–U pairs at 3.56 Å", "energy_meV_per_magnetic_atom": -9.6}, {"order": "spins opposed in all of the U–U pairs at 5.92 Å, all at 6.05 Å, all of the Eu–Eu pairs at 4.04 Å and none of the Eu–U pairs at 3.56 Å", "energy_meV_per_magnetic_atom": -8.9}, {"order": "Eu opposed to U (spins opposed in none of the U–U pairs at 5.92 Å, none at 6.05 Å, none of the Eu–Eu pairs at 4.04 Å and all of the Eu–U pairs at 3.56 Å)", "energy_meV_per_magnetic_atom": 0}]}, "structure": {"cell": {"a": 5.921, "b": 6.203, "c": 10.386, "beta": 123.88}, "sites": [["Sr", "2a", 0, 0, 0], ["Eu", "4e", 0.222, 0.0466, 0.7321], ["U", "2d", 0.5, 0, 0.5], ["O", "4e", 0.1527, 0.1618, 0.4587], ["O", "4e", 0.231, 0.7202, 0.4015], ["O", "4e", 0.4097, 0.0895, 0.2737]], "relaxed_in": "r²SCAN", "starting_structure": "a guess, made by putting other elements into another crystal's structure, and relaxing or resizing it with learned potentials"}, "ground_state": {"method": "r²SCAN", "program": "dft", "energy_above_hull_meV_per_atom": 36}, "notes_on_the_results": {"notes": ["By their coarse meshes of k-points, the list's energies can be several meV off.", "Its Eu has a moment of about 6 μB, which marks it as trivalent, or nearly so. The real trivalent ion has no moment in its ground state, since its orbital moment, which is left out here, cancels its spin. r²SCAN also puts its one empty majority-spin 4f level at or just above the Fermi level, which closes any real gap or makes it far too narrow.", "The magnetic order is undecided, since the lowest states are too close to rank with confidence. One of them has opposed spins and no net moment, and the values are for another.", "This is the lowest state found from 20 collinear starts. The list's distances and energies, per Eu or U atom, are from rougher runs with fewer k-points, on the structure relaxed from parallel spins. With the two compared states relaxed and with the full k-points, the best other state lies 3.5 meV per Eu or U atom higher. The list leaves out further states, from −8.4 up.", "It is a half-metal, with its gap in the minority spin. r²SCAN puts europium's filled 4f states too high, which often closes a gap, and then makes its magnetic order and spin polarisation unreliable. In that functional the crystal's electrons nearly fill whole bands, so the real one may well be a semiconductor. r²SCAN puts the filled 5f levels of uranium too high and the empty ones too low, which can close a gap, and then makes its magnetic order and spin polarisation unreliable. Such salts are usually insulators, so the real crystal may well have a gap."]}}